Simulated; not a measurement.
{"formula": "Tl2TcBrCl6", "space_group": "P1", "property": "refractive index and optical absorption", "method": {"name": "r²SCAN+rVV10 by independent particles, moved to HSE06's gap, without excitons, local fields, phonons or spin–orbit coupling", "program": "dft", "known_error": "We have no test on magnets, and in our tests on 54 other crystals with direct gaps over 1.2 eV, it missed the refractive index measured below the gap by 3% on average."}, "notes": ["In a magnet one shift for all transitions is crude, and those within an ion's own shell, which colour many such crystals, are missing. With Tl, spin–orbit coupling could lower the edge by anything from almost nothing to about 1.2 eV, and no value from this spectrum is corrected for that. If p, d or f levels of Tl form a band edge, spin–orbit coupling mixes them, which can brighten a weak or forbidden transition, though not one that parity forbids.", "Spin–orbit coupling, which is left out, may change the gap and this spectrum.", "The onsets share the error of HSE06's gap. In our one test on a magnet of a 4d or 5d metal HSE06's gap was about 2 eV wider than the measured one, and in 44 magnetic insulators of 3d metals it missed by 0.7 eV on average.", "Coordinates of k are in the reciprocal axes of the conventional cell.", "The remaining notes are on the crystal's structure and ground state.", "Without a U, the gap in r²SCAN+rVV10 of a compound with moments on an open d shell can be several times too narrow.", "r²SCAN+rVV10 can choose the wrong magnetic order, or give one to a crystal that really has none."], "caution": "The crystal's structure or ground state is in some doubt; see the notes after the results.", "values": {"refractive_index_at_long_wavelengths": 2.27, "electronic_permittivity": 5.17, "refractive_index_at_589_nm": 2.44, "refractive_index_at_589_nm_by_polarisation": {"at 7° from b": 1.96, "at 34° from a": 2.49, "nearly perpendicular to the ab plane": 2.81}, "birefringence_at_long_wavelengths": 0.12, "birefringence_at_589_nm": 0.847, "abbe_number": null, "onset_of_direct_absorption_at_1_per_μm_eV": 1.79, "onset_above_band_gap_eV": 0.71, "onset_of_direct_absorption_at_10_per_μm_eV": 1.87, "direct_absorption_at_589_nm_per_μm": 17, "efficiency_of_an_ideal_solar_cell_0.5_μm_thick_by_direct_absorption_percent": 14.0}, "structure": {"cell": {"a": 6.586, "b": 6.787, "c": 8.603, "alpha": 90.8, "beta": 112.38, "gamma": 119.17}, "sites": [["Tl", "1a", 0, 0, 0], ["Tl", "1a", 0.0653, 0.5856, 0.6211], ["Tc", "1a", 0.3019, 0.1957, 0.4964], ["Br", "1a", 0.2783, 0.6964, 0.9803], ["Cl", "1a", 0.082, 0.1711, 0.664], ["Cl", "1a", 0.0936, 0.3558, 0.3103], ["Cl", "1a", 0.5204, 0.0499, 0.6942], ["Cl", "1a", 0.5285, 0.2147, 0.3382], ["Cl", "1a", 0.6328, 0.5807, 0.6589], ["Cl", "1a", 0.9628, 0.8158, 0.335]], "relaxed_in": "r²SCAN+rVV10", "starting_structure": "a calculated one from the Alexandria database"}, "ground_state": {"method": "r²SCAN+rVV10", "program": "dft", "energy_above_hull_meV_per_atom": 118, "magnetic_order": "ferromagnetic"}, "notes_on_the_results": {"notes": ["Every transition is moved up by 0.82 eV, which makes the least direct gap 1.78 eV, as in HSE06. The band gap in HSE06 is 1.08 eV, and without a phonon or the flip of a spin nothing is absorbed between the two.", "The transition across r²SCAN+rVV10's least direct gap, at the zone-boundary point k = (0.5, −0.5, 0), is weak: its Kane energy 2|p|²/m is 0.10 eV, as a mean over polarisations. The first transition at that point whose mean Kane energy is 1 eV or more lies 2.40 eV higher. But absorption is strong just above that gap, so the transition across the least direct gap doesn't describe the edge.", "The polarisations' onsets lie close together: their spread, from where one reaches 1 per μm to where all do, is 0.04 eV.", "Up to 9 eV, the mean ε₂, smoothed by 0.1 eV, has 6 peaks, of which the lowest in energy and the most prominent are 4.2 at 2.0 eV, 5.7 at 2.4 eV, 3.6 at 4.1 eV and 4.8 at 7.7 eV.", "Light of 589 nm lies above the direct gap, so the index there is the real part of a complex one, which we haven't tested and which can change fast with the wavelength. The mean index doesn't rise from 656 nm to 486, where it is 3.17 and 1.26, so it has no Abbe number.", "Sunlight (AM1.5G) offers 44.7 mA/cm² above the band gap of 1.08 eV, of which a film 500 nm thick on a mirror, with no reflection at its front, absorbs 19.9 by direct transitions. With only the radiative loss of a perfect absorber with that gap, a film's efficiency would be 14.0%.", "The remaining notes are on the crystal's structure and ground state.", "The crystal's relaxation moved far from the starting structure."]}, "run_times": {"this_property": ["HSE06 single point with band energies (10 atoms, 36 k-points, bands at 11 k-points, spin-polarised): 31 s on 16 vCPUs (AMD EPYC).", "r²SCAN+rVV10 single point with independent-particle optics (10 atoms, 144 k-points, 36-point k-mesh for the optics, 105 bands, k·p interpolation between the k-points, spin-polarised): 76 s on 16 vCPUs (Intel Xeon).", "r²SCAN+rVV10 single point with independent-particle optics (10 atoms, 144 k-points, 1 k-point for the optics, 22 empty bands, spin-polarised): 2.2 min on 16 vCPUs (Intel Xeon).", "Together these used 64 vCPU-minutes."]}}